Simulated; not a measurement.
{"series": "S_i in monolayer MoS₂", "what_changes": "the biaxial strain", "about": "These values are gathered from the members' own records, and the series may have further members that aren't given here. A pair of members is compared in the methods that have both. The methods disagree on it if two put it in opposite orders, each by more than any stated margin, and it's otherwise too close to tell if one is within that margin. Signs are counted likewise. A percentage is null where the mean size is within the margin. Agreement between methods doesn't show that they're right.", "quantities": [{"quantity": "the neutral defect's formation energy, with every element from its own phase, in eV", "methods_and_checks": ["Plane-wave DFT, of single defects or pairs in free-standing monolayers, in cells of 72 to 252 sites at Γ, with no spin–orbit coupling. Each charge's lowest shape and spin was searched for, and charged cells are corrected to a lone defect. HSE06, r²SCAN+rVV10 and rev-vdW-DF2 are relaxed on their own lattices. The screened hybrid, whose exact exchange follows the sheet's screening, is a single point on HSE06's structure. X_Y is X on a site of Y, v a vacancy, ad an adatom and i an interstitial. The levels missed their lab check, by about 15% of the gap against 12 that were measured on substrates, and ordered those no better than chance. HSE06's type of doping was right in 24 of 26 cases. No formation energy was checked against a measurement."], "members": [{"member": "-2%", "note": "At the charge 0 the same atoms were 6.4 eV lower as another defect, in HSE06, which isn't counted.", "HSE06": 7.6, "r²SCAN+rVV10": 7.34, "rev-vdW-DF2": 7.07}, {"member": "0%", "note": "At the charge 0 the same atoms were 5.5 eV lower as another defect, in HSE06, which isn't counted.", "HSE06": 6.61, "r²SCAN+rVV10": 6.34, "rev-vdW-DF2": 6.03}, {"member": "+2%", "note": "At the charge 0 the same atoms were 4.4 eV lower as another defect, in HSE06, which isn't counted.", "HSE06": 5.54, "r²SCAN+rVV10": 5.32, "rev-vdW-DF2": 5.05}, {"member": "+4%", "note": "At the charge 0 the same atoms were 3.5 eV lower as another defect, in HSE06, which isn't counted.", "HSE06": 4.54, "r²SCAN+rVV10": 4.35, "rev-vdW-DF2": 4.13}], "agreement": {"margin": 0.1, "all methods": {"on_each_member's_sign": {"agree": 4, "disagree": 0}, "on_each_pair's_order": {"agree": 6, "disagree": 0}}, "r²SCAN+rVV10 against HSE06": {"on_each_member's_sign": {"agree": 4, "disagree": 0}, "on_each_pair's_order": {"agree": 6, "disagree": 0}, "mean_difference": -0.235, "mean_absolute_difference_as_percent_of_the_mean_size": 3.9, "mean_absolute_difference_in_changes_between_members_as_percent_of_their_mean_size": 2.7}, "rev-vdW-DF2 against HSE06": {"on_each_member's_sign": {"agree": 4, "disagree": 0}, "on_each_pair's_order": {"agree": 6, "disagree": 0}, "mean_difference": -0.502, "mean_absolute_difference_as_percent_of_the_mean_size": 8.3, "mean_absolute_difference_in_changes_between_members_as_percent_of_their_mean_size": 5.4}}}, {"quantity": "the (+1/0) level, in eV above the middle of each method's own gap", "methods_and_checks": ["Plane-wave DFT, of single defects or pairs in free-standing monolayers, in cells of 72 to 252 sites at Γ, with no spin–orbit coupling. Each charge's lowest shape and spin was searched for, and charged cells are corrected to a lone defect. HSE06, r²SCAN+rVV10 and rev-vdW-DF2 are relaxed on their own lattices. The screened hybrid, whose exact exchange follows the sheet's screening, is a single point on HSE06's structure. X_Y is X on a site of Y, v a vacancy, ad an adatom and i an interstitial. The levels missed their lab check, by about 15% of the gap against 12 that were measured on substrates, and ordered those no better than chance. HSE06's type of doping was right in 24 of 26 cases. No formation energy was checked against a measurement."], "members": [{"member": "-2%", "note": "HSE06's gap is 2.50 eV. At the charge +1 the same atoms were 5.1 eV lower as another defect, in r²SCAN+rVV10's rough search, which isn't counted. At the charge 0 the same atoms were 6.4 eV lower as another defect, in HSE06, which isn't counted. This interstitial is highly metastable, and pushes one of the host's atoms off its site at only some charges. Each form is the lowest that stayed inside the sheet, so its levels and its stable and mid-gap charges may join different centres, and depend on which forms count.", "HSE06": -0.28, "screened hybrid": -0.28, "r²SCAN+rVV10": -0.35}, {"member": "0%", "note": "HSE06's gap is 2.22 eV. At the charge +1 the same atoms were 3.1 eV lower as another defect, in r²SCAN+rVV10's rough search, which isn't counted. At the charge 0 the same atoms were 5.5 eV lower as another defect, in HSE06, which isn't counted.", "HSE06": -0.44, "screened hybrid": -0.42, "r²SCAN+rVV10": -0.46, "rev-vdW-DF2": -0.57}, {"member": "+2%", "note": "HSE06's gap is 1.75 eV. At the charge +1 the same atoms were 2.5 eV lower as another defect, in r²SCAN+rVV10's rough search, which isn't counted. At the charge 0 the same atoms were 4.4 eV lower as another defect, in HSE06, which isn't counted.", "HSE06": -0.4, "screened hybrid": -0.41, "r²SCAN+rVV10": -0.47, "rev-vdW-DF2": -0.55}, {"member": "+4%", "note": "HSE06's gap is 1.29 eV. At the charge 0 the same atoms were 3.5 eV lower as another defect, in HSE06, which isn't counted. This interstitial is highly metastable, and pushes one of the host's atoms off its site at only some charges. Each form is the lowest that stayed inside the sheet, so its levels and its stable and mid-gap charges may join different centres, and depend on which forms count.", "HSE06": -0.39, "screened hybrid": -0.41, "r²SCAN+rVV10": -0.48, "rev-vdW-DF2": -0.54}], "agreement": {"margin": 0.1, "all methods": {"on_each_member's_sign": {"agree": 4, "disagree": 0}, "on_each_pair's_order": {"agree": 3, "disagree": 0, "too_close_to_tell": 3}}, "screened hybrid against HSE06": {"on_each_member's_sign": {"agree": 4, "disagree": 0}, "on_each_pair's_order": {"agree": 3, "disagree": 0, "too_close_to_tell": 3}, "mean_difference": -0.0025, "mean_absolute_difference_as_percent_of_the_mean_size": 3.3, "mean_absolute_difference_in_changes_between_members_as_percent_of_their_mean_size": null}, "r²SCAN+rVV10 against HSE06": {"on_each_member's_sign": {"agree": 4, "disagree": 0}, "on_each_pair's_order": {"agree": 3, "disagree": 0, "too_close_to_tell": 3}, "mean_difference": -0.0625, "mean_absolute_difference_as_percent_of_the_mean_size": 16.6, "mean_absolute_difference_in_changes_between_members_as_percent_of_their_mean_size": null}, "rev-vdW-DF2 against HSE06": {"on_each_member's_sign": {"agree": 3, "disagree": 0}, "on_each_pair's_order": {"agree": 0, "disagree": 0, "too_close_to_tell": 3}, "mean_difference": -0.143, "mean_absolute_difference_as_percent_of_the_mean_size": 35.0, "mean_absolute_difference_in_changes_between_members_as_percent_of_their_mean_size": null}}}, {"quantity": "the (0/-1) level, in eV above the middle of each method's own gap", "methods_and_checks": ["Plane-wave DFT, of single defects or pairs in free-standing monolayers, in cells of 72 to 252 sites at Γ, with no spin–orbit coupling. Each charge's lowest shape and spin was searched for, and charged cells are corrected to a lone defect. HSE06, r²SCAN+rVV10 and rev-vdW-DF2 are relaxed on their own lattices. The screened hybrid, whose exact exchange follows the sheet's screening, is a single point on HSE06's structure. X_Y is X on a site of Y, v a vacancy, ad an adatom and i an interstitial. The levels missed their lab check, by about 15% of the gap against 12 that were measured on substrates, and ordered those no better than chance. HSE06's type of doping was right in 24 of 26 cases. No formation energy was checked against a measurement."], "members": [{"member": "-2%", "note": "HSE06's gap is 2.50 eV. At the charge 0 the same atoms were 6.4 eV lower as another defect, in HSE06, which isn't counted. At the charge -1 the same atoms were 5.9 eV lower as another defect, in HSE06, which isn't counted. This interstitial is highly metastable, and pushes one of the host's atoms off its site at only some charges. Each form is the lowest that stayed inside the sheet, so its levels and its stable and mid-gap charges may join different centres, and depend on which forms count.", "HSE06": 0.84, "screened hybrid": 0.88, "r²SCAN+rVV10": 0.76}, {"member": "0%", "note": "HSE06's gap is 2.22 eV. At the charge 0 the same atoms were 5.5 eV lower as another defect, in HSE06, which isn't counted. At the charge -1 the same atoms were 3.3 eV lower as another defect, in HSE06, which isn't counted.", "HSE06": 1.01, "screened hybrid": 0.93, "r²SCAN+rVV10": 0.97, "rev-vdW-DF2": 1.18}, {"member": "+2%", "note": "No such level was found in or near the gap."}, {"member": "+4%", "note": "HSE06's gap is 1.29 eV. At the charge -1, r²SCAN+rVV10 has another shape or spin than HSE06, and rev-vdW-DF2 starts from that. At the charge -1 the carrier is lower when spread over the cell in r²SCAN+rVV10, where a higher state that holds it is counted. At the charge 0 the same atoms were 3.5 eV lower as another defect, in HSE06, which isn't counted. At the charge -1 the same atoms were 2.6 eV lower as another defect, in r²SCAN+rVV10's rough search, which isn't counted. This interstitial is highly metastable, and pushes one of the host's atoms off its site at only some charges. Each form is the lowest that stayed inside the sheet, so its levels and its stable and mid-gap charges may join different centres, and depend on which forms count.", "HSE06": 0.78, "screened hybrid": 0.93, "r²SCAN+rVV10": 0.87, "rev-vdW-DF2": 0.94}], "agreement": {"margin": 0.1, "all methods": {"on_each_member's_sign": {"agree": 3, "disagree": 0}, "on_each_pair's_order": {"agree": 0, "disagree": 0, "too_close_to_tell": 3}}, "screened hybrid against HSE06": {"on_each_member's_sign": {"agree": 3, "disagree": 0}, "on_each_pair's_order": {"agree": 0, "disagree": 0, "too_close_to_tell": 3}, "mean_difference": 0.0367, "mean_absolute_difference_as_percent_of_the_mean_size": 10.3, "mean_absolute_difference_in_changes_between_members_as_percent_of_their_mean_size": 100.0}, "r²SCAN+rVV10 against HSE06": {"on_each_member's_sign": {"agree": 3, "disagree": 0}, "on_each_pair's_order": {"agree": 1, "disagree": 0, "too_close_to_tell": 2}, "mean_difference": -0.01, "mean_absolute_difference_as_percent_of_the_mean_size": 8.0, "mean_absolute_difference_in_changes_between_members_as_percent_of_their_mean_size": 73.9}, "rev-vdW-DF2 against HSE06": {"on_each_member's_sign": {"agree": 2, "disagree": 0}, "on_each_pair's_order": {"agree": 1, "disagree": 0}, "mean_difference": 0.165, "mean_absolute_difference_as_percent_of_the_mean_size": 18.4, "mean_absolute_difference_in_changes_between_members_as_percent_of_their_mean_size": 4.3}}}]}